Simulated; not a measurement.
{"step": "MoCl4* + Si* → MoCl3* + SiCl*", "face": "tetragonal MoSi₂(110)", "about": "Part of a network of reactions for the thermal atomic layer deposition of MoSi2 on itself. The slab was cut from the crystal at rev-vdW-DF2's lattice (a = 3.215, c = 7.867 Å), and is 6.8 Å thick, with its lowest 50% of atoms held and Mo and Si outermost. In rev-vdW-DF2 its surface energy is 8% above that of the lowest face that was tried, (112), at chemical potentials midway between those of the film's equilibria with its two neighbouring solids. In rev-vdW-DF2's tests of this slab with Cl, CO and an adatom, a finer k-mesh than the energies' moved an energy of adsorption by up to 0.005 eV (0.2%), a wider cell (where the site was the same) by 0.007 eV (0.3%), and more held layers by 0.04 eV (2.1%), where the percentages are of those energies' mean size. The film is taken to be this form of the crystal, though it may grow in another, or be amorphous.", "method": "Plane-wave PAW DFT in our DFT code. rev-vdW-DF2 made the structures and vibrations, from starts that learned potentials proposed, and r²SCAN+rVV10, optB88-vdW and RPBE are single points on those structures. optB88-vdW is close kin to rev-vdW-DF2, so their agreement shows little, and RPBE has no dispersion, so it binds large fragments too weakly. A star marks what is adsorbed. Each fragment is alone in its cell on a clean face, where a film that grows is crowded and rough. Energies are electronic, with no zero-point energy unless they say so. The slab is Mo28Si56, with its lowest 42 atoms held, in a cell of 1.25 nm² by 22.5 Å, with a dipole correction. Its k-mesh is 2×2 shifted for structures and 3×3 for energies, which are extrapolated from a Gaussian smearing of 0.2 eV. Each energy had a search for lower electronic states. rev-vdW-DF2's also tested for a magnet, and the other methods have spin only where it found one. Wavenumbers are with the slab held still, so by the reduced mass the stretch of a bond to one of its atoms is too low, by up to about half where that atom is much the lighter. Reactants and products are each at their lowest found, and apart, from runs that aren't among those timed here. For a metal complex that any cycle doses, a whole silane, H2, O2, O3 and N2O, that is only among the forms in which it lands from the gas. Atoms count as bonded within 1.22 times the sum of their covalent radii plus 0.1 Å, and hollows of different stacking aren't told apart.", "search": "The learned potential PET-MAD began 18 scans and 40 guesses with the bonds half made, and refined the lowest, which it also tried at 24 other places. Another learned potential climbed from 32 copies of the lowest tops. DFT tried 4 of the lowest paths, and a lower one may exist. Moves between sites and conformers are taken to be faster than the step. One calculator jumped between all these structures, which is the likely cause of any warning on its trajectory's energy.", "known_errors": ["Against 15 barriers of small molecules on Ru, Rh, Ir and NiAl, derived from measurements (three are those of functionals that match molecular beams, one of them RPBE), the mean absolute error was 0.41 eV (46% of the mean size) in rev-vdW-DF2, 0.50 (55%) in r²SCAN+rVV10, 0.35 (39%) in optB88-vdW and 0.16 (18%) in RPBE. On average rev-vdW-DF2 put the 7 from the gas 0.56 eV (77%) too low, the 5 splittings on the surface 0.29 eV (31%) too low and the 3 recombinations 0.28 eV (22%) too high. In rev-vdW-DF2, 29 differences between them of over 0.2 eV (0.87 on average) were 58% off, and 86% had the right sign. So rev-vdW-DF2 missed our pass mark (0.2 eV and 25%, with differences under 50% off and 85% right in sign). RPBE met it. Trends between faces are barely tested. No measured case had a halogen, a precursor or a large ligand, or was on Mo or a silicide.", "In all 26 whole reactions that were checked against tabulated enthalpies (of metal halides, carbonyls and RuO₄), all four methods put the way from the gaseous precursor to the film too far uphill, by a mean 1.6 to 1.9 eV a molecule (47% to 57% of the mean size). Their spread doesn't show this error, and how it's shared among the steps is unknown.", "A random 162 steps were searched again on PET-MAD alone, about three times as hard and from another seed. In rev-vdW-DF2 its top was over 0.1 eV lower (about 14% of a typical barrier) in 24, and that much higher in 11. Only 10 of the lower ones were converged saddles that lead to the products, and those were at most 0.5 eV lower.", "As a test of the program alone, VASP made r²SCAN+rVV10 single points on the same structures for 1099 steps of smaller fragments without spin. Its barriers differed from our DFT code's by a mean 0.004 eV (0.6% of their mean size), and by at most 0.03."], "outcome": "The top is a saddle that was converged on DFT's forces, with a negative curvature along its mode. DFT relaxations from its two sides gave the structures before and after it. Those could stop at 0.05 eV/Å, so either may be a shelf and no true minimum.", "top_above_the_reactants_eV": {"rev-vdW-DF2": 1.18, "r²SCAN+rVV10": 1.27, "optB88-vdW": 1.15, "RPBE": 1.12, "range": "0.15 eV, 13% of their mean size (0.12 eV without RPBE)"}, "reaction_energy_eV": {"rev-vdW-DF2": 0.81, "r²SCAN+rVV10": 0.67, "optB88-vdW": 0.79, "RPBE": 0.39, "range": "0.42 eV, 63% of their mean size (0.14 eV without RPBE)", "signs": "agree"}, "rates": {"about": "By transition-state theory, at kT/h over the highest in free energy of the top and the two sides, with no tunnelling, diffusion or count of equivalent paths. Where two fragments meet, a constant is per site, and is to be multiplied by both coverages. The adsorbate's atoms vibrate harmonically on a rigid slab, with imaginary modes and those under 50 cm⁻¹ raised to that, which understates the entropy of what is loosely bound.", "°C": [200, 300, 400], "forward": {"rev-vdW-DF2_zero_point_change_to_the_top_eV": -0.03, "rev-vdW-DF2_prefactor_over_the_top_at_300_°C_per_s": "1.9e+13", "log10_rate_constant_per_s": {"rev-vdW-DF2": [0.9, 3.1, 4.7], "r²SCAN+rVV10": [0.0, 2.4, 4.0], "optB88-vdW": [1.3, 3.4, 4.9], "RPBE": [1.6, 3.6, 5.1], "range": [1.6, 1.2, 1.1], "range_without_RPBE": [1.3, 1.0, 0.9]}}, "backward": {"rev-vdW-DF2_zero_point_change_to_the_top_eV": -0.02, "rev-vdW-DF2_prefactor_over_the_top_at_300_°C_per_s": "1.1e+12", "log10_rate_constant_per_s": {"rev-vdW-DF2": [8.3, 8.9, 9.4], "r²SCAN+rVV10": [5.9, 7.0, 7.8], "optB88-vdW": [8.4, 9.0, 9.5], "RPBE": [4.4, 5.7, 6.7], "range": [4.0, 3.3, 2.8], "range_without_RPBE": [2.5, 2.0, 1.7]}}}, "in_rev-vdW-DF2": {"apart": {"MoCl4*": "Mo to 2 Mo and 2 Si; Cl to 1 Mo (×4)", "Si*": "Si to 2 Mo and 2 Si", "MoCl3*": "Mo to 2 Mo and 2 Si; Cl to 1 Mo (×3)", "SiCl*": "Si to 2 Mo and 2 Si"}, "along_the_path": {"before": {"eV_against_the_top_on_the_structures_mesh": -0.59, "parting_Mo1–Cl4_Å": 2.42, "forming_Cl4–Si6_Å": 3.36, "bonded": "Mo to 2 Mo and 2 Si; Cl to 1 Mo (×3); Si to 1 Mo and 2 Si"}, "top": {"eV_against_the_top_on_the_structures_mesh": 0.0, "parting_Mo1–Cl4_Å": 3.58, "forming_Cl4–Si6_Å": 2.5, "bonded": "Mo to 2 Mo and 2 Si; Cl to 1 Mo (×4); Si to 2 Mo and 2 Si"}, "after": {"eV_against_the_top_on_the_structures_mesh": -0.09, "parting_Mo1–Cl4_Å": 4.32, "forming_Cl4–Si6_Å": 2.3, "bonded": "Mo to 2 Mo and 2 Si; Cl to 1 Mo (×4); Si to 2 Mo and 2 Si"}}, "at_the_top": {"bonds_to_the_slab_Å": {"Mo1–Si(s)": [2.43, 2.56], "Mo1–Mo(s)": [3.06, 3.11], "Cl2–Mo(s)": [2.55], "Cl3–Mo(s)": [2.54], "Cl4–Mo(s)": [2.58], "Cl5–Mo(s)": [2.85], "Si6–Si(s)": [2.32, 2.33], "Si6–Mo(s)": [2.97, 3.1]}, "own_bonds_Å": {"Mo1–Cl2": 2.38, "Mo1–Cl3": 2.38, "Mo1–Cl5": 2.44, "Cl4–Si6": 2.5}, "bader_charge_e": -1.08, "bader_charges_e": {"Mo1": 0.87, "Cl2": -0.56, "Cl3": -0.56, "Cl4": -0.59, "Cl5": -0.53, "Si6": 0.29}, "work_function_eV": {"clean": 4.45, "with_it": 4.91}, "d_band_centre_of_the_bonded_atoms_when_clean_eV": -0.11, "moment_of_the_cell_μB": 1.23, "largest_move_of_a_slab_atom_Å": 0.17, "wavenumbers_cm-1": "90i 54 69 72 85 93 103 129 134 177 182 199 206 232 247 296 304 324", "structure_Å": "Mo1 0.00 0.00 2.04; Cl2 0.17 2.33 2.51; Cl3 -0.65 -2.24 2.52; Cl4 -3.50 0.56 2.50; Cl5 2.37 -0.42 2.44; Si6 -3.59 3.00 1.93; Si(s) 1.15 -0.19 -0.09; Si(s) -1.46 0.31 -0.04; Mo(s) 0.29 2.29 -0.04; Mo(s) -0.61 -2.18 -0.02; Mo(s) -4.01 0.79 -0.02; Mo(s) 3.66 -0.69 -0.08; Si(s) -2.25 2.84 0.03; Si(s) -4.99 3.30 0.10; Mo(s) -3.16 5.30 -0.10"}}, "run_times": ["a search for a fragment's poses with the learned potential PET-MAD (89 atoms): 1,693 s on 16 vCPUs (Intel Xeon).", "a search for a step's saddles with the learned potential PET-MAD (90 atoms): 1,626 s on 16 vCPUs (AMD EPYC).", "rev-vdW-DF2 search for a saddle and its ends in our DFT code, with the learned potential PET-MAD choosing the steps, 2 runs (90 atoms): 888 to 1,072 s each on 16 vCPUs (AMD EPYC).", "rev-vdW-DF2 relaxation of a slab in our DFT code (84 atoms): 23 s on 16 vCPUs (AMD EPYC).", "rev-vdW-DF2 single point on a slab in our DFT code, with a search for lower electronic states, 3 runs (84 to 90 atoms): 35 to 1,436 s each on 16 vCPUs (AMD EPYC, Intel Xeon).", "r²SCAN+rVV10 single point on a slab in our DFT code, with a search for lower electronic states, 2 runs (84 to 90 atoms): 251 to 536 s each on 16 vCPUs (Intel Xeon).", "optB88-vdW single point on a slab in our DFT code, with a search for lower electronic states, 2 runs (84 to 90 atoms): 63 to 156 s each on 16 vCPUs (AMD EPYC, Intel Xeon).", "RPBE single point on a slab in our DFT code, with a search for lower electronic states, 2 runs (84 to 90 atoms): 101 to 137 s each on 16 vCPUs (AMD EPYC, Intel Xeon).", "searches for saddles and their ends with a learned potential, and not DFT (90 atoms): 16 s on one shared H100.", "rev-vdW-DF2 force constants of an adsorbate by finite differences in our DFT code (90 atoms): 613 s on 16 vCPUs (AMD EPYC)."]}